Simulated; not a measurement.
{"formula": "CsRbSnTeS2", "space_group": "C2/m", "property": "Mössbauer parameters", "of": {"nucleus": "119Sn"}, "method": {"name": "r²SCAN+rVV10", "program": "our DFT code", "known_error": "In our tests its isomer shifts missed 27 measured ones by 0.12 mm/s on average, and its splittings were typically a quarter off, and too large for tin(II)."}, "notes": ["The parameters are for atoms at rest. Velocities are for the γ ray of 23.87 keV. The splitting has the sign of eQVzz, for the excited level's tabulated quadrupole moment Q of −132 mb (Stone, IAEA, INDC(NDS)-0833, 2021).", "The isomer shift is against CaSnO₃ or SnO₂, from the density at the nucleus by a straight line that is fitted to the measured shifts of 27 sites. How well it ranks similar crystals hasn't been tested.", "Spin–orbit coupling is left out, which can move the gradients at and beside Sn and Te. In our tests it moved some heavy elements' by next to nothing, and Bi's in Bi₂Se₃ by over half.", "Where the asymmetry is near 1, the signs and Vzz's axis say little.", "The remaining notes are on the crystal's structure and ground state.", "The gap in r²SCAN+rVV10 is typically 20 to 30% too narrow, by our tests."], "structure": {"cell": {"a": 14.398, "b": 7.273, "c": 10.6, "beta": 126.8}, "sites": [["Cs", "4i", 0.2262, 0, 0.8568], ["Rb", "4i", 0.4272, 0, 0.6357], ["Sn", "4i", 0.123, 0, 0.19], ["Te", "4i", 0.1076, 0, 0.4294], ["S", "4g", 0, 0.2496, 0], ["S", "4i", 0.305, 0, 0.2403]], "relaxed_in": "r²SCAN+rVV10", "starting_structure": "a calculated one from the Open Quantum Materials Database"}, "values": {"sites": {"Sn": {"isomer_shift_mm_per_s": 1.45, "quadrupole_splitting_mm_per_s": 1.28, "Vzz_1e21_V_per_m2": -13.8, "asymmetry": 0.87, "Vzz_axis": "at 27° to its shortest bond (to S)"}}}, "ground_state": {"method": "r²SCAN+rVV10", "program": "our DFT code", "energy_above_hull_meV_per_atom": 1, "magnetic_order": "none"}, "repeats": [{"of": "a Mössbauer calculation", "report": ["Mössbauer parameters of ¹¹⁹Sn, by VASP in r²SCAN+rVV10, for the crystal at rest and without moments. Every atom is held where it was in our DFT code's calculation of the quadrupole splitting.", "Sn: quadrupole splitting +1.25 mm/s, from Vzz = −13.5 at 28° to its shortest bond (to S) and η = 0.86.", "Vzz is in 10²¹ V/m², and the splitting is for Q = −132 mb.", "Spin–orbit coupling is left out, which can move the gradients at and beside Sn and Te.", "By ABINIT in r²SCAN, with every atom held where it was in our DFT code's calculation, the isomer shift of ¹¹⁹Sn is +1.46 mm/s at Sn. ABINIT freezes the core electrons, so it has a straight-line calibration of its own, which misses 27 measured sites by 0.12 mm/s on average.", "ABINIT's shift is for our DFT code's structure, and comes from a line of its own, fitted to nearly the same measured crystals. It leaves out the dispersion correction. The number of sites follows from the structure, which the repeat holds, so it isn't checked."]}], "notes_on_the_results": {"notes": ["By Löwdin's projections, Sn's valence shell holds 1.21 s and 2.07 p electrons, of which the p orbital along the axis of Vzz holds 0.74 electrons, and the two across it 0.67 each on average. These counts move charge from anions to cations, so they compare only between sites with like neighbours, and to about 0.03 electron. In our tests an imbalance of under 0.2 electron followed the gradient poorly. In a few test crystals an s electron was worth about +3.6 mm/s of shift, and a p electron −0.4."]}, "run_times": {"this_property": ["Our DFT code, r²SCAN+rVV10 single point with electric field gradients (12 atoms, 96 k-points): 7 s on 16 vCPUs (AMD EPYC).", "Our DFT code, r²SCAN+rVV10 single point (12 atoms, 96 k-points): 30 s on 16 vCPUs (Intel Xeon).", "Together these used 9.9 vCPU-minutes."]}}